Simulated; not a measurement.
{"subject": "a clean grain boundary", "material": "Cu (fcc)", "boundary": "Σ3 (55-7)/(-1-13)[1-10] asymmetric tilt boundary", "method": "Plane-wave PAW DFT in our DFT code, at 0 K, without vibrations or spin–orbit coupling. The cell is a periodic bicrystal of 68 atoms, with two equivalent boundaries about 12 Å apart. r²SCAN relaxed its atoms (to 0.01 eV/Å, from a shaken start in place of the program's test for saddles) and its third vector, with the other two held at r²SCAN's bulk lattice. The boundary's energy is the bicrystal's excess over the perfect crystal, on the same k-points in the plane. The work of separation is the energy to part one boundary into two faces in the same repeat, so it has no plastic work and no larger reconstruction. The faces are as the cut leaves them, and may keep part of the boundary. r²SCAN relaxed the faces on a coarser mesh, and their energy is on the bicrystal's. The values in PBEsol and RPBE are single points on r²SCAN's structures, scaled evenly to each method's own bulk volume. The bicrystal's mesh has 136 k-points, a Gaussian smearing of 0.15 eV is extrapolated to none, and the smooth cutoff's middle is 450 eV in r²SCAN, 450 eV in PBEsol and 450 eV in RPBE. The search for lower electronic states was on for these energies.", "search": "Potentials only proposed the structures. 6,065 trials, many with annealing, varied the grains' slide and the boundary's number of atoms, in repeats of up to 2 coincidence cells. Most ran on the learned potential NEP89, and the learned potential PET-MAD ranked the best. The first two searches, which were independent, did not end on the same energy. r²SCAN relaxed 3 candidates, and this is the lowest that ended soundly, or the simplest within 0.003 J/m² plus 0.7% of it. The cut is the weakest that the potential found among 52 flat and wavy ones, with the two weakest compared in r²SCAN.", "lab_check": "This sort missed its lab check, of clean boundaries in metals. The median of three of our higher-energy boundaries stood for a polycrystal. The energies were measured hot, and ours are at 0 K. Works of separation are unchecked.", "our_tests": "These are of samples from all our crystals. Of 62 boundaries searched again, about three times as long and from other seeds, 4 fell by 3 to 5% in energy and no other by over 1%. In 30, grains 1.7 times as thick changed the energy by 1.3% on average (at most 6.5%), and the excess volume by 0.03 Å (10% of its mean). Relaxing 13 again, with no symmetry and the program's own tolerances and test for saddles, left 12 within 0.5%, while one grain of the other transformed. On six, VASP's r²SCAN was within 3% of our DFT code's in the work of separation, and in the energy within 4%, or 0.003 J/m² for a twin of 0.02.", "doubts": ["Some of these results are doubtful; see the notes after them."], "geometry": {"disorientation_deg": 60.0, "lower_grain's_directions": {"x": "[1-10]", "y": "[-7 -7 -10]"}, "r²SCAN_lattice_constants_A": [3.576, 3.576, 3.576], "in_series": ["the misorientation of the (111) twin, on other planes through [1-10], at 80.0° (the plane's inclination to (111))"]}, "boundary_energy_J_m2": {"r²SCAN": 0.655, "PBEsol": 0.676, "RPBE": 0.53}, "work_of_separation_J_m2": {"r²SCAN": 2.9, "PBEsol": 3.05, "RPBE": 2.04}, "agreement": "The methods agree on the sign of the boundary's energy, and span 22% of r²SCAN's value. The methods agree on the sign of the work of separation, and span 35% of r²SCAN's value.", "r²SCAN_form": {"about": "A bond joins atoms within 3.05 Å. An atom is disturbed if its nearest shells, of twelve or more atoms, lie, as a root mean square, over a tenth of the shortest bond from their places in either grain. A hole's radius is the distance from its middle to the nearest nucleus. Counts are for one boundary.", "excess_volume_A3_per_A2": 0.19, "repeat_in_coincidence_cells": 1, "repeat's_area_A2": 31.8, "the_boundary's_plane_is": "no mirror or glide plane", "disturbed_atoms_per_nm2": 62.9, "net_bonds_missing_per_nm2": 6.3, "bonds_cut_in_separation_per_nm2": 56.6, "shortest_distances_A": {"bicrystal": {"Cu–Cu": 2.39}, "bulk": {"Cu–Cu": 2.53}}, "roomiest_hole's_radius_A": {"bicrystal": 1.92, "bulk": 1.79}}, "r²SCAN_sites": {"about": "The 12 most disturbed of the boundary's unlike sites, and then the bulk's.", "columns": ["element", "height_over_the_boundary_A", "in_each_repeat", "bonds", "shortest_bond_A", "mean_bond_A", "voronoi_volume_A3", "bader_charge_e"], "rows": [["Cu", -0.03, 1, 11, 2.39, 2.53, 11.9, 0.0], ["Cu", 1.03, 1, 11, 2.42, 2.53, 11.9, 0.01], ["Cu", 0.37, 1, 12, 2.44, 2.54, 11.5, -0.02], ["Cu", 1.37, 1, 11, 2.44, 2.51, 11.7, -0.01], ["Cu", -0.71, 1, 12, 2.41, 2.52, 11.2, -0.03], ["Cu", -0.25, 1, 12, 2.49, 2.57, 11.9, 0.02], ["Cu", 2.47, 1, 11, 2.45, 2.5, 11.6, -0.01], ["Cu", -1.31, 1, 12, 2.5, 2.58, 12.1, 0.02], ["Cu", -1.72, 1, 12, 2.41, 2.53, 11.2, -0.02], ["Cu", 2.36, 1, 11, 2.39, 2.52, 11.8, 0.0], ["Cu", 3.44, 1, 11, 2.42, 2.51, 11.7, 0.0], ["Cu", 1.07, 1, 13, 2.53, 2.61, 12.3, 0.03], ["Cu", "bulk", null, 12, 2.53, 2.53, 11.4, 0.0]]}, "r²SCAN_other_forms": [{"repeat_in_coincidence_cells": 1, "boundary_energy_J_m2": 0.667, "excess_volume_A3_per_A2": 0.21}, {"repeat_in_coincidence_cells": 1, "boundary_energy_J_m2": 0.684, "excess_volume_A3_per_A2": 0.21}], "r²SCAN_structure": {"about": "The relaxed bicrystal, in Cartesian Å. One boundary lies at z = 12.41, and the other at about -1.", "cell": [[2.528, 0.0, 0.0], [-1.264, 12.578, 0.0], [-1.264, 6.139, 24.813]], "atoms": ["Cu 0.63 1.66 0.03", "Cu 0.63 12.12 0.44", "Cu 1.90 3.68 0.90", "Cu -0.63 7.91 1.29", "Cu 0.63 5.77 1.48", "Cu 0.63 10.00 2.00", "Cu 1.90 1.67 2.41", "Cu -0.63 12.11 2.49", "Cu 0.63 3.80 3.08", "Cu -0.63 5.95 3.52", "Cu 0.63 8.10 3.61", "Cu -0.63 10.24 4.20", "Cu 0.63 12.40 4.54", "Cu 0.63 1.97 4.72", "Cu 1.90 4.13 5.27", "Cu 0.63 6.29 5.57", "Cu -0.63 8.45 5.86", "Cu 0.63 10.61 6.41", "Cu -0.63 12.75 6.59", "Cu 1.90 2.34 6.93", "Cu 0.63 4.48 7.52", "Cu -0.63 6.63 7.61", "Cu 0.63 8.78 8.05", "Cu 0.63 13.05 8.64", "Cu -0.63 10.91 8.72", "Cu 0.63 2.58 9.13", "Cu 0.63 6.81 9.65", "Cu -0.63 4.66 9.84", "Cu -0.63 8.90 10.23", "Cu -0.63 13.04 10.69", "Cu 0.63 10.92 11.10", "Cu 0.63 15.13 11.29", "Cu -0.63 6.69 11.69", "Cu 0.63 4.58 12.15", "Cu 0.63 8.76 12.38", "Cu 0.63 12.88 12.78", "Cu -0.63 15.02 13.44", "Cu -0.63 10.74 13.47", "Cu 0.63 6.55 13.78", "Cu -0.63 4.47 14.50", "Cu 0.63 8.83 14.77", "Cu -0.63 12.99 14.88", "Cu 0.63 11.06 15.77", "Cu -0.63 15.26 15.84", "Cu -0.63 6.90 15.86", "Cu 0.63 4.95 16.76", "Cu -0.63 9.18 16.91", "Cu 0.63 13.37 17.00", "Cu -0.63 11.45 17.95", "Cu -1.90 15.65 17.97", "Cu 0.63 7.27 17.99", "Cu -0.63 5.35 18.94", "Cu 0.63 9.54 19.04", "Cu -0.63 13.76 19.19", "Cu 0.63 11.82 20.09", "Cu -0.63 16.04 20.10", "Cu -0.63 7.65 20.17", "Cu 0.63 5.73 21.07", "Cu -0.63 9.89 21.17", "Cu -1.90 14.25 21.44", "Cu -0.63 12.17 22.17", "Cu 0.63 7.98 22.47", "Cu -0.63 16.27 22.51", "Cu -0.63 5.84 23.17", "Cu -0.63 9.95 23.56", "Cu -0.63 14.14 23.79", "Cu 0.63 12.02 24.25", "Cu -1.90 16.17 24.65"]}, "notes_on_the_results": {"doubts": ["The grains are distorted even in their middles (an atom's neighbours lie up to 0.14 Å from their places), so the two boundaries interact. ", "Its other forms may differ from it only in their grains' thickness."]}, "run_times": ["search for the boundary's low forms, on the learned potential NEP89 (in LAMMPS) and the learned potential PET-MAD, 4 runs: 758 to 1,017 s each on 16 vCPUs (AMD EPYC).", "r²SCAN relaxation of the bulk, in our DFT code (1 atoms): 13 s on 16 vCPUs (AMD EPYC).", "r²SCAN relaxation of one form of the boundary, with single points of it and of the perfect crystal, in our DFT code, 3 runs (68 to 76 atoms): 337 to 370 s each on 16 vCPUs (AMD EPYC).", "r²SCAN single points of the bicrystal and the perfect crystal, in our DFT code, 3 runs (39 to 70 atoms): 2,531 to 3,491 s each on 16 vCPUs (AMD EPYC).", "search for the weakest cut, on the learned potential PET-MAD (68 atoms): 53 s on 16 vCPUs (Intel Xeon).", "r²SCAN relaxation and single point of the cleaved cell, in our DFT code, 2 runs (68 atoms): 1,110 to 1,537 s each on 16 vCPUs (AMD EPYC).", "PBEsol relaxation of the bulk, in our DFT code (1 atoms): 12 s on 16 vCPUs (AMD EPYC).", "PBEsol single points of the bicrystal and the perfect crystal, in our DFT code (68 atoms): 2,037 s on 16 vCPUs (AMD EPYC).", "PBEsol single point of the cleaved cell, in our DFT code (68 atoms): 1,013 s on 16 vCPUs (AMD EPYC).", "RPBE relaxation of the bulk, in our DFT code (1 atoms): 13 s on 16 vCPUs (AMD EPYC).", "RPBE single points of the bicrystal and the perfect crystal, in our DFT code (68 atoms): 2,212 s on 16 vCPUs (AMD EPYC).", "RPBE single point of the cleaved cell, in our DFT code (68 atoms): 617 s on 16 vCPUs (AMD EPYC)."]}